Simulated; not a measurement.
{"material": "amorphous SiO₂/largely crystalline HfO₂ with an oxide layer of 75% Rb and 25% Nb", "family": "dipole layers between amorphous silica and largely crystalline hafnia", "design": {"dopant": "Nb", "codopant": "Rb", "share": 75}, "added_cations_1e14_per_cm2": {"Nb": 1.81, "Rb": 5.44}, "method": "Learned potentials made this structure. NEP89 quenched the two films, and PET-MAD relaxed them, and then, with every mass set to 25 u, melted the middle of the stack at 5000 K, held it at 3200 K for 4.5 ps, cooled it to 1400 K in 9 ps and then to 100 K, and relaxed it. r²SCAN at 500 eV (PAW, Γ point, dipole correction) then relaxed it for up to 12 steps, towards 0.12 eV/Å. Atoms tagged 0 stayed where the potentials put them, and those tagged 2 moved as one body. The undoped stacks' and crystalline oxides' values were calculated beforehand in the DFT code, with the same PAW files. A threshold shift is the vacuum step of a blank, which is the same stack with a layer of HfO₂, less this stack's.", "check_against_measurements": "This method missed its check: for six elements, differences between mean shifts were 0.32 V off, where 0.25 was allowed and predicting no change gives 0.44. That supports a large change's direction, and not its size. The other quantities are unchecked. No measured shift was compared for Nb. No measured shift was compared for Rb.", "limits": "There is no silicon channel, gate metal or fixed charge, and the layer was put at the interface by hand. The potentials have no explicit long-range electrostatics. PET-MAD's energies favour large dipoles more than r²SCAN's do, so it probably exaggerates differences between layers. The slab's free faces can set its gap. The melt's height is fixed by an assumed volume for each oxide, which the added thickness mostly repeats.", "note": "This is one small glass. Its step scatters from glass to glass by 0.6 to 1.2 V, depending on the layer, so only the mean of many is a prediction. A state's shares are as the DFT code divides it among the atoms, and another division would give other shares.", "zero_of_the_shifts": "The blank only adds HfO₂ to HfO₂, which should shift nothing, yet its vacuum step lies 0.26 ± 0.05 V from that of the stack with no layer, for an unknown cause. So the zero of these shifts is unsure by about that much, and those from the blank were mostly more negative than the measured ones.", "threshold_shift_of_all_cells_V": {"mean": -1.664, "standard_error": 0.115, "cells": 126, "mean_from_the_stack_with_no_layer": -1.396}, "r2SCAN": {"vacuum_step_hafnia_less_silica_eV": -0.39, "slab_gap_eV": 3.795, "highest_filled_state_shares": {"O": 0.93, "Si": 0.0, "Hf": 0.06, "Rb": 0.01, "Nb": 0.0}, "lowest_empty_state_shares": {"O": 0.4, "Si": 0.02, "Hf": 0.12, "Rb": 0.03, "Nb": 0.42}, "threshold_shift_V": -0.406, "largest_force_left_eV_per_angstrom": 0.389, "dopants": {"Nb": {"effective_coordination_number": 3.76, "oxygen_bond_angstrom": 1.849, "share_of_its_oxygens_on_Si": 0.0, "share_of_its_oxygens_on_Hf": 0.62}, "Rb": {"effective_coordination_number": 5.54, "oxygen_bond_angstrom": 2.92, "share_of_its_oxygens_on_Si": 0.46, "share_of_its_oxygens_on_Hf": 0.42}}, "Si_O_Si_bridges": 47, "oxygens_on_one_Si": 2, "O_O_bonds": 0}, "structure_from_the_learned_potentials": {"cell_angstrom": [10.5, 10.5, 29.0], "elements": "O Si O O Si O O O Si O O O Si Si O O Si O O Si Si Si O O O O O O O Si Si O O Si O Si Si O Si O O O O O O O Si O O Si O Si O Si O Si O O O Si O O O Si O O Si Si O O O O O O Hf O O Hf O Hf O Hf O O Hf O O O O O O Hf O O Hf Hf O O Hf O Hf O O O O O O Hf Hf Hf O Hf O Hf Hf O Hf O O O O Hf O O O Hf Hf O O Hf O O O Hf O O Hf O O O Hf O O O O O Rb Rb O O Rb O Rb O Nb Nb O O Rb Rb", "tags": "1110100111100111100000000110110111001101000010001111101001101001000010112221222212112121221121211111221121111122211211221122122112221211122212211111111111111111", "positions_angstrom": [[0.553, 8.385, 12.233], [9.838, 9.398, 11.817], [5.981, 6.17, 8.948], [5.727, 4.44, 7.12], [4.235, 8.205, 11.486], [9.86, 3.636, 5.72], [4.069, 10.345, 7.459], [7.469, 8.028, 10.242], [0.677, 1.613, 11.635], [6.791, 3.795, 9.423], [6.474, 10.205, 11.526], [3.89, 1.062, 5.117], [5.192, 7.603, 5.905], [6.392, 1.202, 12.191], [0.978, 4.669, 9.826], [3.241, 5.73, 8.906], [1.625, 5.945, 9.048], [2.062, 2.992, 5.469], [9.553, 6.292, 5.878], [6.739, 4.906, 8.278], [4.602, 10.347, 5.914], [10.162, 10.208, 6.346], [0.714, 2.523, 7.657], [4.682, 3.587, 5.032], [3.867, 2.398, 7.375], [8.437, 8.853, 12.526], [2.218, 1.308, 12.101], [0.279, 1.008, 5.549], [8.72, 2.024, 8.901], [8.525, 8.668, 9.174], [3.622, 2.554, 5.756], [1.4, 7.213, 10.066], [4.794, 1.649, 11.913], [7.04, 8.717, 11.643], [6.201, 0.14, 6.081], [4.479, 6.776, 8.748], [1.487, 7.164, 11.684], [0.627, 1.48, 10.038], [4.22, 1.172, 8.401], [3.361, 1.017, 9.742], [7.399, 4.626, 5.144], [4.439, 8.884, 5.207], [8.222, 4.952, 7.592], [5.248, 6.187, 5.11], [5.844, 1.431, 8.875], [1.017, 6.368, 7.586], [5.783, 4.693, 5.528], [9.318, 7.638, 8.214], [1.02, 5.712, 12.256], [0.128, 4.641, 11.279], [3.75, 9.729, 11.7], [3.558, 0.786, 11.335], [10.219, 0.434, 12.25], [8.778, 4.847, 6.045], [6.738, 1.437, 13.696], [7.301, 9.563, 6.584], [8.658, 9.953, 5.805], [0.372, 3.149, 12.035], [3.051, 7.311, 12.153], [10.303, 7.266, 6.97], [7.292, 2.03, 11.11], [10.142, 0.188, 7.9], [4.367, 7.405, 7.275], [7.183, 2.222, 9.5], [7.586, 9.566, 8.187], [0.325, 8.695, 6.316], [10.347, 1.604, 8.668], [0.586, 2.57, 6.041], [9.15, 5.07, 11.166], [6.732, 8.081, 6.182], [9.563, 9.413, 10.208], [4.341, 7.912, 9.901], [8.749, 9.472, 21.953], [5.249, 6.749, 22.152], [1.75, 8.224, 23.538], [4.173, 8.171, 19.35], [3.491, 1.828, 23.962], [10.496, 0.387, 22.432], [5.242, 4.22, 21.956], [10.496, 5.636, 22.439], [8.5, 3.134, 18.145], [5.252, 8.223, 23.543], [2.399, 6.532, 17.816], [6.34, 5.064, 15.56], [6.997, 0.385, 22.439], [0.417, 9.841, 14.885], [6.995, 1.825, 23.967], [3.412, 2.885, 19.556], [10.499, 9.519, 23.905], [1.747, 6.749, 22.15], [0.417, 8.141, 19.772], [8.558, 4.435, 19.612], [1.746, 1.5, 22.146], [6.974, 0.428, 20.301], [8.743, 2.972, 23.543], [3.994, 7.974, 17.225], [4.372, 9.976, 17.614], [8.195, 6.064, 18.17], [8.65, 1.533, 19.56], [7.207, 5.832, 20.425], [1.744, 2.971, 23.539], [7.002, 9.519, 23.915], [3.432, 5.852, 20.316], [9.12, 8.666, 18.134], [3.499, 7.079, 23.962], [1.704, 9.287, 17.405], [1.544, 4.412, 19.004], [5.392, 6.539, 19.766], [3.506, 1.389, 17.794], [8.683, 7.521, 19.604], [10.496, 1.824, 23.963], [3.497, 5.636, 22.437], [8.748, 6.75, 22.151], [1.429, 2.6, 20.056], [5.395, 2.578, 20.171], [8.746, 1.502, 22.15], [3.547, 4.616, 18.298], [6.715, 8.194, 19.642], [3.501, 9.521, 23.914], [0.0, 7.077, 23.966], [3.648, 3.234, 16.916], [0.196, 9.865, 18.643], [5.254, 9.47, 21.957], [5.247, 1.498, 22.153], [1.582, 1.334, 18.488], [8.75, 8.223, 23.54], [6.996, 5.635, 22.44], [10.118, 5.809, 20.193], [3.846, 0.488, 20.317], [3.496, 0.386, 22.436], [6.987, 4.267, 23.917], [1.753, 9.47, 21.952], [5.871, 7.984, 16.389], [5.243, 2.973, 23.542], [10.395, 0.507, 20.319], [10.027, 3.026, 20.135], [5.312, 9.886, 19.53], [8.738, 4.222, 21.959], [7.001, 7.075, 23.968], [1.744, 4.22, 21.956], [1.537, 6.469, 19.633], [10.489, 4.267, 23.913], [3.492, 4.27, 23.914], [5.714, 7.875, 12.168], [9.314, 0.648, 17.917], [8.34, 6.971, 15.358], [0.04, 2.483, 16.32], [3.777, 3.132, 14.128], [2.797, 1.011, 15.826], [7.307, 2.984, 20.358], [6.702, 2.5, 16.22], [4.927, 6.208, 17.81], [6.919, 4.919, 12.357], [3.098, 8.294, 15.35], [2.023, 9.808, 15.631], [7.038, 6.45, 16.451], [5.466, 1.501, 18.493], [5.358, 4.387, 19.252], [8.039, 9.736, 15.388], [0.462, 6.757, 15.262]]}, "structure_after_r2SCAN": {"cell_angstrom": [10.5, 10.5, 29.0], "elements": "O Si O O Si O O O Si O O O Si Si O O Si O O Si Si Si O O O O O O O Si Si O O Si O Si Si O Si O O O O O O O Si O O Si O Si O Si O Si O O O Si O O O Si O O Si Si O O O O O O Hf O O Hf O Hf O Hf O O Hf O O O O O O Hf O O Hf Hf O O Hf O Hf O O O O O O Hf Hf Hf O Hf O Hf Hf O Hf O O O O Hf O O O Hf Hf O O Hf O O O Hf O O Hf O O O Hf O O O O O Rb Rb O O Rb O Rb O Nb Nb O O Rb Rb", "tags": "1110100111100111100000000110110111001101000010001111101001101001000010112221222212112121221121211111221121111122211211221122122112221211122212211111111111111111", "positions_angstrom": [[0.556, 8.411, 12.234], [9.774, 9.39, 11.877], [5.959, 6.145, 8.956], [5.727, 4.44, 7.12], [4.205, 8.213, 11.446], [9.86, 3.636, 5.72], [4.069, 10.345, 7.459], [7.452, 7.941, 10.16], [0.673, 1.606, 11.62], [6.803, 3.785, 9.409], [6.434, 10.152, 11.296], [3.89, 1.062, 5.117], [5.192, 7.603, 5.905], [6.42, 1.088, 12.107], [0.883, 4.702, 9.816], [3.221, 5.745, 8.939], [1.598, 5.966, 9.063], [2.062, 2.992, 5.469], [9.553, 6.292, 5.878], [6.739, 4.906, 8.278], [4.602, 10.347, 5.914], [10.162, 10.208, 6.346], [0.714, 2.523, 7.657], [4.682, 3.587, 5.032], [3.867, 2.398, 7.375], [8.344, 8.789, 12.437], [2.218, 1.341, 12.077], [0.279, 1.008, 5.549], [8.726, 2.03, 8.878], [8.527, 8.664, 9.176], [3.622, 2.554, 5.756], [1.356, 7.228, 10.074], [4.822, 1.591, 11.946], [6.994, 8.667, 11.526], [6.201, 0.14, 6.081], [4.479, 6.776, 8.748], [1.478, 7.174, 11.694], [0.629, 1.475, 10.027], [4.22, 1.172, 8.401], [3.383, 1.032, 9.753], [7.399, 4.626, 5.144], [4.439, 8.884, 5.207], [8.222, 4.952, 7.592], [5.248, 6.187, 5.11], [5.847, 1.438, 8.837], [1.017, 6.368, 7.586], [5.783, 4.693, 5.528], [9.318, 7.638, 8.214], [1.016, 5.707, 12.235], [0.083, 4.651, 11.293], [3.682, 9.716, 11.695], [3.559, 0.782, 11.352], [10.21, 0.442, 12.241], [8.778, 4.847, 6.045], [6.878, 1.136, 13.586], [7.301, 9.563, 6.584], [8.658, 9.953, 5.805], [0.384, 3.152, 12.016], [3.058, 7.27, 12.09], [10.303, 7.266, 6.97], [7.294, 2.001, 11.077], [10.142, 0.188, 7.9], [4.367, 7.405, 7.275], [7.184, 2.21, 9.474], [7.586, 9.566, 8.187], [0.325, 8.695, 6.316], [10.347, 1.604, 8.668], [0.586, 2.57, 6.041], [9.096, 5.053, 11.366], [6.732, 8.081, 6.182], [9.529, 9.411, 10.238], [4.338, 7.948, 9.857], [7.553, 8.834, 21.369], [4.054, 6.111, 21.568], [0.555, 7.585, 22.954], [2.999, 7.54, 18.781], [2.296, 1.19, 23.378], [9.3, -0.251, 21.848], [4.047, 3.582, 21.371], [9.301, 4.998, 21.854], [7.301, 2.503, 17.561], [4.056, 7.585, 22.958], [1.223, 5.911, 17.248], [5.226, 4.532, 14.955], [5.802, -0.253, 21.855], [-0.752, 9.357, 14.468], [5.8, 1.187, 23.383], [2.229, 2.274, 18.997], [9.304, 8.88, 23.321], [0.552, 6.111, 21.566], [-0.742, 7.52, 19.175], [7.382, 3.811, 19.01], [0.55, 0.861, 21.562], [5.782, -0.193, 19.727], [7.548, 2.334, 22.959], [2.81, 7.358, 16.677], [3.198, 9.358, 17.048], [7.016, 5.468, 17.576], [7.461, 0.906, 18.978], [6.033, 5.204, 19.837], [0.548, 2.333, 22.955], [5.807, 8.881, 23.331], [2.252, 5.225, 19.738], [7.939, 8.043, 17.588], [2.303, 6.441, 23.378], [0.583, 8.684, 16.848], [0.356, 3.81, 18.452], [4.217, 5.907, 19.188], [2.317, 0.776, 17.231], [7.506, 6.913, 19.066], [9.3, 1.186, 23.379], [2.302, 4.998, 21.853], [7.553, 6.112, 21.567], [0.242, 2.009, 19.479], [4.218, 1.972, 19.608], [7.551, 0.864, 21.565], [2.354, 4.01, 17.753], [5.535, 7.569, 19.073], [2.306, 8.883, 23.329], [-1.195, 6.439, 23.382], [2.478, 2.648, 16.358], [-0.966, 9.259, 18.075], [4.059, 8.832, 21.373], [4.052, 0.86, 21.569], [0.395, 0.718, 17.934], [7.555, 7.585, 22.955], [5.801, 4.996, 21.856], [8.93, 5.197, 19.622], [2.644, -0.143, 19.736], [2.301, -0.253, 21.852], [5.791, 3.629, 23.332], [0.558, 8.832, 21.368], [4.711, 7.4, 15.835], [4.048, 2.335, 22.957], [9.175, -0.148, 19.744], [8.836, 2.395, 19.551], [4.121, 9.267, 18.965], [7.542, 3.584, 21.374], [5.805, 6.437, 23.383], [0.548, 3.582, 21.372], [0.347, 5.853, 19.073], [9.293, 3.629, 23.328], [2.297, 3.632, 23.329], [5.673, 7.879, 12.121], [8.139, 0.016, 17.344], [7.178, 6.43, 14.755], [-1.358, 1.69, 15.401], [2.856, 3.83, 13.746], [1.706, 0.376, 15.265], [6.128, 2.365, 19.761], [5.388, 1.977, 15.703], [3.748, 5.586, 17.218], [6.678, 4.88, 12.341], [1.919, 7.616, 14.8], [0.916, 9.204, 15.078], [5.902, 5.91, 15.896], [4.274, 0.884, 17.935], [4.181, 3.773, 18.675], [6.923, 9.212, 15.159], [-0.714, 6.18, 14.713]]}, "run_times": ["melt and quench of 2 cells with the learned potential PET-MAD, 64 runs (160 atoms): 2,134 to 6,205 s each on 4 vCPUs (AMD EPYC, Intel Xeon).", "r²SCAN relaxation, 126 runs (160 atoms): 122 to 906 s each on 16 vCPUs (AMD EPYC, Intel Xeon).", "HSE06 single point, 4 runs (160 atoms): 405 to 897 s each on 16 vCPUs (AMD EPYC, Intel Xeon)."]}